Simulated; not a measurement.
{"material": "amorphous SiO₂/largely crystalline HfO₂ with an oxide layer of 50% Ce and 50% W", "family": "dipole layers between amorphous silica and largely crystalline hafnia", "design": {"dopant": "Ce", "codopant": "W", "share": 50}, "added_cations_1e14_per_cm2": {"Ce": 3.63, "W": 3.63}, "method": "Learned potentials made this structure. NEP89 quenched the two films, and PET-MAD relaxed them, and then, with every mass set to 25 u, melted the middle of the stack at 5000 K, held it at 3200 K for 4.5 ps, cooled it to 1400 K in 9 ps and then to 100 K, and relaxed it. r²SCAN at 500 eV (PAW, Γ point, dipole correction) then relaxed it for up to 12 steps, towards 0.12 eV/Å. Atoms tagged 0 stayed where the potentials put them, and those tagged 2 moved as one body. The undoped stacks' and crystalline oxides' values were calculated beforehand in the DFT code, with the same PAW files. A threshold shift is the vacuum step of a blank, which is the same stack with a layer of HfO₂, less this stack's.", "check_against_measurements": "This method missed its check: for six elements, differences between mean shifts were 0.32 V off, where 0.25 was allowed and predicting no change gives 0.44. That supports a large change's direction, and not its size. The other quantities are unchecked. No measured shift was compared for Ce. No measured shift was compared for W.", "limits": "There is no silicon channel, gate metal or fixed charge, and the layer was put at the interface by hand. The potentials have no explicit long-range electrostatics. PET-MAD's energies favour large dipoles more than r²SCAN's do, so it probably exaggerates differences between layers. The slab's free faces can set its gap. The melt's height is fixed by an assumed volume for each oxide, which the added thickness mostly repeats.", "note": "This is one small glass. Its step scatters from glass to glass by 0.6 to 1.2 V, depending on the layer, so only the mean of many is a prediction. A state's shares are as the DFT code divides it among the atoms, and another division would give other shares.", "zero_of_the_shifts": "The blank only adds HfO₂ to HfO₂, which should shift nothing, yet its vacuum step lies 0.26 ± 0.05 V from that of the stack with no layer, for an unknown cause. So the zero of these shifts is unsure by about that much, and those from the blank were mostly more negative than the measured ones.", "threshold_shift_of_all_cells_V": {"mean": -0.465, "standard_error": 0.059, "cells": 124, "mean_from_the_stack_with_no_layer": -0.196}, "r2SCAN": {"vacuum_step_hafnia_less_silica_eV": -1.338, "slab_gap_eV": 0.94, "highest_filled_state_shares": {"Si": 0.0, "O": 0.96, "Hf": 0.04, "Ce": 0.0, "W": 0.0}, "lowest_empty_state_shares": {"Si": 0.0, "O": 0.04, "Hf": 0.0, "Ce": 0.96, "W": 0.0}, "threshold_shift_V": -0.744, "largest_force_left_eV_per_angstrom": 0.105, "dopants": {"Ce": {"effective_coordination_number": 5.0, "oxygen_bond_angstrom": 2.26, "share_of_its_oxygens_on_Si": 0.36, "share_of_its_oxygens_on_Hf": 0.45}, "W": {"effective_coordination_number": 5.05, "oxygen_bond_angstrom": 1.863, "share_of_its_oxygens_on_Si": 0.0, "share_of_its_oxygens_on_Hf": 0.63}}, "Si_O_Si_bridges": 43, "oxygens_on_one_Si": 10, "O_O_bonds": 0}, "structure_from_the_learned_potentials": {"cell_angstrom": [10.5, 10.5, 30.0], "elements": "Si Si Si O O Si O Si O O O O O Si O Si O Si O O O Si O O Si O O O O O Si Si Si O Si Si O Si O O O O Si O Si O O O O O Si Si O O O Si Si O O O Si O O Si O O O O O O O O Hf O O O Hf O O O O O O O O O O O Hf Hf O O O O Hf O Hf Hf Hf Hf Hf O O O O Hf O Hf O Hf Hf O O O O Hf O O Hf O Hf Hf Hf O O Hf Hf O Hf Hf O O O O Hf O O O O O O O O O O Ce O O O O W W O O O O Ce O O W W O O Ce Ce O O O O O O O", "tags": "1000001001111010101000100000111111001100000110100011111111101111011010001222122122122221111112211121212112121222112111222112211122122121112212211111111111111111111111111111", "positions_angstrom": [[4.12, 5.494, 11.772], [4.351, 6.326, 8.779], [2.448, 8.462, 7.93], [2.838, 4.144, 6.09], [7.627, 9.33, 5.232], [5.653, 1.527, 7.68], [5.183, 0.751, 8.963], [7.677, 0.293, 5.927], [6.146, 0.677, 6.36], [0.359, 3.968, 12.907], [8.997, 7.2, 12.463], [3.886, 6.17, 10.315], [4.901, 6.617, 12.626], [7.079, 5.138, 6.033], [7.298, 8.855, 11.262], [1.261, 4.443, 6.34], [1.764, 3.83, 10.502], [0.442, 7.311, 6.281], [4.807, 9.259, 10.533], [1.574, 8.473, 6.547], [0.241, 3.421, 5.539], [9.214, 2.897, 5.855], [7.472, 3.225, 11.056], [8.537, 1.519, 5.196], [8.112, 7.9, 5.863], [5.745, 7.101, 8.621], [7.882, 7.853, 7.484], [10.353, 6.924, 7.732], [0.418, 5.982, 10.019], [9.128, 1.791, 12.274], [0.189, 7.388, 9.27], [8.423, 7.74, 11.002], [5.042, 7.763, 13.721], [9.805, 3.621, 10.057], [7.291, 6.694, 8.473], [4.309, 4.074, 6.769], [5.372, 9.181, 13.065], [9.869, 8.118, 13.568], [3.362, 9.729, 8.278], [4.557, 2.524, 7.081], [8.149, 4.062, 5.471], [8.451, 0.153, 7.345], [8.473, 1.536, 8.213], [9.661, 8.303, 10.125], [4.061, 10.335, 9.595], [7.405, 5.312, 7.624], [1.479, 8.345, 9.217], [3.285, 7.091, 7.845], [7.002, 2.208, 8.283], [9.685, 7.836, 5.428], [5.941, 9.673, 11.641], [8.872, 2.513, 10.773], [7.868, 6.574, 9.987], [2.711, 5.15, 12.518], [1.657, 5.682, 16.402], [10.218, 0.635, 12.77], [2.354, 0.939, 11.866], [8.924, 1.26, 9.733], [9.691, 9.636, 13.005], [4.376, 4.826, 8.203], [1.793, 3.865, 12.145], [4.996, 4.146, 11.806], [2.836, 10.475, 13.067], [0.607, 4.436, 9.551], [0.984, 4.418, 7.96], [3.079, 0.759, 10.456], [0.788, 0.65, 11.567], [9.368, 2.627, 7.453], [8.964, 7.964, 14.927], [7.318, 6.586, 5.298], [1.026, 5.926, 5.702], [5.529, 4.662, 5.843], [0.42, 9.682, 20.423], [3.795, 6.364, 22.981], [6.282, 1.118, 24.74], [3.795, 9.863, 22.983], [6.5, 3.082, 20.664], [6.324, 6.364, 22.784], [1.077, 6.36, 22.805], [2.48, 3.362, 19.96], [6.281, 4.615, 24.738], [3.482, 1.11, 24.801], [9.381, 0.556, 16.704], [8.722, 8.112, 24.804], [1.036, 4.61, 24.761], [6.282, 8.12, 24.734], [9.051, 2.857, 22.989], [0.853, 7.654, 13.957], [6.499, 9.81, 20.437], [6.216, 6.492, 20.678], [7.679, 7.784, 20.373], [6.848, 5.804, 16.56], [3.826, 7.827, 14.774], [6.324, 9.871, 22.78], [2.334, 6.361, 24.384], [6.907, 1.047, 17.378], [9.318, 6.279, 20.36], [9.397, 9.087, 16.859], [10.169, 1.109, 23.284], [2.034, 7.713, 15.642], [7.575, 9.862, 24.368], [2.936, 6.372, 20.032], [1.078, 9.862, 22.803], [1.771, 3.256, 15.189], [10.15, 9.314, 18.656], [2.333, 2.86, 24.384], [7.624, 5.049, 20.706], [10.166, 4.609, 23.286], [5.344, 9.311, 18.906], [7.574, 6.362, 24.371], [2.333, 9.861, 24.385], [9.051, 9.86, 22.987], [10.189, 7.999, 21.18], [5.061, 8.204, 21.136], [6.326, 2.86, 22.781], [0.709, 2.89, 20.575], [8.833, 5.526, 18.361], [0.668, 3.975, 17.888], [7.574, 2.858, 24.37], [3.482, 8.111, 24.8], [4.913, 4.614, 23.265], [3.84, 4.749, 19.463], [7.156, 4.17, 17.688], [1.079, 2.855, 22.802], [3.797, 2.862, 22.985], [7.846, 6.119, 14.917], [3.604, 8.121, 19.468], [4.914, 10.425, 15.999], [4.912, 8.115, 23.262], [4.914, 1.113, 23.264], [5.956, 3.2, 16.346], [1.038, 8.113, 24.761], [8.72, 4.608, 24.802], [10.242, 4.556, 21.083], [10.167, 8.111, 23.286], [5.059, 4.615, 21.164], [5.769, 1.163, 20.911], [2.278, 9.431, 20.019], [1.038, 1.113, 24.761], [8.724, 1.108, 24.803], [0.048, 1.062, 21.208], [9.052, 6.361, 22.992], [3.481, 4.613, 24.799], [0.254, 1.266, 14.164], [4.684, 1.98, 14.481], [2.766, 0.767, 15.033], [5.618, 3.667, 18.962], [0.449, 6.414, 19.086], [1.654, 9.653, 15.814], [7.552, 8.591, 17.21], [2.176, 3.554, 16.894], [0.041, 5.803, 17.436], [7.847, 4.346, 13.951], [5.292, 6.449, 18.914], [8.631, 2.968, 16.938], [6.312, 7.425, 14.661], [5.566, 8.124, 16.923], [2.633, 1.879, 17.215], [3.381, 7.932, 17.436], [6.017, 1.447, 15.805], [8.748, 1.452, 18.206], [0.207, 7.538, 16.786], [3.627, 4.461, 17.42], [6.242, 2.687, 12.666], [9.676, 3.218, 14.525], [9.518, 5.295, 15.837], [6.127, 0.762, 11.758], [7.333, 1.445, 14.593], [10.36, 1.846, 18.92], [2.531, 2.442, 12.493], [7.965, 2.869, 19.316], [8.087, 0.253, 19.509]]}, "structure_after_r2SCAN": {"cell_angstrom": [10.5, 10.5, 30.0], "elements": "Si Si Si O O Si O Si O O O O O Si O Si O Si O O O Si O O Si O O O O O Si Si Si O Si Si O Si O O O O Si O Si O O O O O Si Si O O O Si Si O O O Si O O Si O O O O O O O O Hf O O O Hf O O O O O O O O O O O Hf Hf O O O O Hf O Hf Hf Hf Hf Hf O O O O Hf O Hf O Hf Hf O O O O Hf O O Hf O Hf Hf Hf O O Hf Hf O Hf Hf O O O O Hf O O O O O O O O O O Ce O O O O W W O O O O Ce O O W W O O Ce Ce O O O O O O O", "tags": "1000001001111010101000100000111111001100000110100011111111101111011010001222122122122221111112211121212112121222112111222112211122122121112212211111111111111111111111111111", "positions_angstrom": [[4.147, 5.528, 11.752], [4.351, 6.326, 8.779], [2.448, 8.462, 7.93], [2.838, 4.144, 6.09], [7.627, 9.33, 5.232], [5.653, 1.527, 7.68], [5.212, 0.724, 8.952], [7.677, 0.293, 5.927], [6.146, 0.677, 6.36], [0.408, 4.003, 12.897], [9.02, 7.248, 12.444], [3.868, 6.202, 10.309], [4.981, 6.634, 12.58], [7.079, 5.138, 6.033], [7.298, 8.861, 11.218], [1.261, 4.443, 6.34], [1.803, 3.873, 10.498], [0.442, 7.311, 6.281], [4.782, 9.269, 10.537], [1.574, 8.473, 6.547], [0.241, 3.421, 5.539], [9.214, 2.897, 5.855], [7.475, 3.258, 11.022], [8.537, 1.519, 5.196], [8.112, 7.9, 5.863], [5.745, 7.101, 8.621], [7.882, 7.853, 7.484], [10.353, 6.924, 7.732], [0.42, 5.998, 10.025], [9.148, 1.855, 12.261], [0.194, 7.396, 9.262], [8.429, 7.752, 10.972], [5.107, 7.786, 13.673], [9.841, 3.633, 10.065], [7.291, 6.694, 8.473], [4.309, 4.074, 6.769], [5.41, 9.219, 13.042], [9.914, 8.192, 13.512], [3.362, 9.729, 8.278], [4.557, 2.524, 7.081], [8.149, 4.062, 5.471], [8.451, 0.153, 7.345], [8.473, 1.536, 8.213], [9.658, 8.322, 10.097], [4.064, 10.343, 9.58], [7.405, 5.312, 7.624], [1.486, 8.348, 9.219], [3.285, 7.091, 7.845], [7.002, 2.208, 8.283], [9.685, 7.836, 5.428], [5.953, 9.686, 11.601], [8.876, 2.545, 10.752], [7.878, 6.568, 9.984], [2.757, 5.187, 12.534], [1.732, 5.746, 16.284], [10.244, 0.702, 12.729], [2.378, 0.982, 11.821], [8.93, 1.277, 9.734], [9.712, 9.703, 12.946], [4.376, 4.826, 8.203], [1.842, 3.907, 12.138], [4.999, 4.17, 11.746], [2.857, 10.502, 13.006], [0.629, 4.458, 9.55], [0.984, 4.418, 7.96], [3.103, 0.817, 10.411], [0.808, 0.726, 11.523], [9.368, 2.627, 7.453], [9.02, 8.042, 14.876], [7.318, 6.586, 5.298], [1.026, 5.926, 5.702], [5.529, 4.662, 5.843], [0.515, 9.752, 20.352], [3.898, 6.422, 22.878], [6.386, 1.176, 24.638], [3.898, 9.922, 22.88], [6.604, 3.153, 20.558], [6.428, 6.423, 22.681], [1.181, 6.418, 22.702], [2.569, 3.44, 19.81], [6.385, 4.674, 24.635], [3.586, 1.168, 24.698], [9.442, 0.606, 16.625], [8.825, 8.17, 24.701], [1.14, 4.669, 24.658], [6.386, 8.179, 24.631], [9.155, 2.915, 22.886], [0.903, 7.738, 13.887], [6.581, 9.869, 20.337], [6.322, 6.552, 20.587], [7.776, 7.843, 20.276], [6.944, 5.872, 16.472], [3.883, 7.825, 14.711], [6.427, 9.929, 22.677], [2.437, 6.419, 24.281], [6.972, 1.142, 17.328], [9.421, 6.338, 20.277], [9.469, 9.138, 16.807], [10.273, 1.167, 23.181], [2.102, 7.773, 15.574], [7.678, 9.92, 24.266], [3.065, 6.445, 19.965], [1.182, 9.92, 22.7], [1.918, 3.312, 15.099], [10.254, 9.372, 18.58], [2.437, 2.918, 24.281], [7.725, 5.105, 20.617], [10.27, 4.667, 23.184], [5.43, 9.37, 18.803], [7.678, 6.42, 24.268], [2.437, 9.92, 24.282], [9.155, 9.918, 22.884], [10.289, 8.056, 21.078], [5.158, 8.266, 21.032], [6.43, 2.918, 22.678], [0.818, 2.953, 20.49], [8.924, 5.591, 18.257], [0.745, 4.015, 17.73], [7.678, 2.916, 24.267], [3.585, 8.169, 24.697], [5.016, 4.672, 23.162], [3.939, 4.826, 19.358], [7.229, 4.211, 17.559], [1.182, 2.914, 22.699], [3.901, 2.921, 22.882], [7.94, 6.183, 14.823], [3.692, 8.202, 19.392], [4.984, 10.481, 15.933], [5.016, 8.173, 23.16], [5.018, 1.172, 23.161], [6.029, 3.267, 16.201], [1.141, 8.171, 24.658], [8.824, 4.666, 24.699], [10.342, 4.606, 20.977], [10.271, 8.17, 23.183], [5.152, 4.669, 21.054], [5.881, 1.223, 20.802], [2.371, 9.504, 19.947], [1.142, 1.171, 24.658], [8.828, 1.166, 24.7], [0.138, 1.133, 21.108], [9.155, 6.419, 22.889], [3.584, 4.671, 24.696], [0.3, 1.322, 14.121], [4.75, 2.013, 14.398], [2.831, 0.853, 14.956], [5.726, 3.748, 18.855], [0.572, 6.439, 19.004], [1.748, 9.718, 15.75], [7.64, 8.636, 17.181], [2.307, 3.64, 16.797], [0.131, 5.849, 17.357], [7.935, 4.393, 13.896], [5.397, 6.536, 18.805], [8.731, 3.021, 16.826], [6.382, 7.471, 14.607], [5.651, 8.101, 16.877], [2.776, 1.969, 17.137], [3.459, 7.98, 17.358], [6.099, 1.478, 15.756], [8.856, 1.508, 18.132], [0.268, 7.584, 16.711], [3.741, 4.585, 17.309], [6.228, 2.695, 12.613], [9.708, 3.268, 14.514], [9.597, 5.35, 15.729], [6.164, 0.77, 11.693], [7.394, 1.436, 14.53], [10.471, 1.916, 18.817], [2.573, 2.472, 12.473], [8.065, 2.934, 19.202], [8.197, 0.31, 19.422]]}, "run_times": ["melt and quench of 2 cells with the learned potential PET-MAD, 64 runs (172 atoms): 3,196 to 5,453 s each on 4 vCPUs (AMD EPYC).", "r²SCAN relaxation, 128 runs (172 atoms): 432 to 8,788 s each on 16 vCPUs (AMD EPYC, Intel Xeon).", "HSE06 single point, 4 runs (172 atoms): 599 to 1,943 s each on 16 vCPUs (AMD EPYC, Intel Xeon)."]}